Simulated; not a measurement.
{"formula": "Au8Sn2Si", "space_group": "C2/m", "property": "electric field gradients and quadrupole couplings", "method": {"name": "r²SCAN", "program": "dft", "known_error": "These runs use's own PAW data, which differ from the ground state's."}, "notes": ["The gradients are for atoms at rest. Vzz is the tensor's principal value of largest size. A coupling is the size of eQVzz/h, for the isotope's tabulated quadrupole moment Q (Stone, IAEA, INDC(NDS)-0833, 2021). A site's number counts its element's sites in the structure's order.", "Spin–orbit coupling is left out, which can move the gradients at and beside Au and Sn. In our tests it moved some heavy elements' by next to nothing, and Bi's in Bi₂Se₃ by over half."], "caution": "Some of these results are doubtful; see the notes after them.", "structure": {"cell": {"a": 18.243, "b": 4.2, "c": 5.58, "beta": 93.96}, "sites": [["Au", "4i", 0.0752, 0, 0.6229], ["Au", "4i", 0.1329, 0, 0.1323], ["Au", "4i", 0.2588, 0, 0.8298], ["Au", "4i", 0.4701, 0, 0.746], ["Sn", "4i", 0.323, 0, 0.4008], ["Si", "2a", 0, 0, 0]], "relaxed_in": "r²SCAN", "starting_structure": "a calculated one from the Alexandria database"}, "values": {"sites": {"Au1": {"Vzz_1e21_V_per_m2": 3.63, "asymmetry": 0.89, "Vzz_axis": "at 85° to its shortest bond (to Si)", "isotope": "197Au", "quadrupole_coupling_size_MHz": 48.0, "highest_NQR_line_MHz": 27.0}, "Au2": {"Vzz_1e21_V_per_m2": -7.08, "asymmetry": 0.69, "Vzz_axis": "at 34° to its shortest bond (to Si)", "isotope": "197Au", "quadrupole_coupling_size_MHz": 93.6, "highest_NQR_line_MHz": 50.4}, "Au3": {"Vzz_1e21_V_per_m2": 11.8, "asymmetry": 0.05, "Vzz_axis": "at 86° to its shortest bond (to Sn)", "isotope": "197Au", "quadrupole_coupling_size_MHz": 156, "highest_NQR_line_MHz": 78.2}, "Au4": {"Vzz_1e21_V_per_m2": 7.81, "asymmetry": 0.29, "Vzz_axis": "at 66° to its shortest bond (to Si)", "isotope": "197Au", "quadrupole_coupling_size_MHz": 103, "highest_NQR_line_MHz": 52.4}, "Sn": {"Vzz_1e21_V_per_m2": 6.3, "asymmetry": 0.38}, "Si": {"Vzz_1e21_V_per_m2": 1.39, "asymmetry": 0.78}}}, "ground_state": {"method": "r²SCAN", "program": "dft", "energy_above_hull_meV_per_atom": 46, "magnetic_order": "none"}, "notes_on_the_results": {"notes": ["At Au1, a coarser mesh of k-points changes the gradient by 8%.", "By Löwdin's projections in the DFT code, Au2's d orbitals hold 9.72 electrons, and dxy + dx²−y² − (dxz + dyz)/2 − dz² is +0.07, with z along the axis of Vzz; Au3's d orbitals hold 9.67 electrons, and dxy + dx²−y² − (dxz + dyz)/2 − dz² is −0.03, with z along the axis of Vzz; Au4's d orbitals hold 9.69 electrons, and dxy + dx²−y² − (dxz + dyz)/2 − dz² is −0.03, with z along the axis of Vzz. These counts move charge from anions to cations, so they compare only between sites with like neighbours, and to about 0.03 electron. A positive imbalance makes Vzz more positive, but uneven p orbitals, which aren't counted, often outweigh it.", "The gradient at Au1, Au2, Au3 and Au4 is less sure than the known error says. Those of linear gold(I) were 11 to 38% too small, and those of square-planar gold(III) up to 1.9 mm/s off, most of all where the measured one is near zero.", "At Sn and Si, a coarser mesh of k-points may change the gradient by up to a quarter, or by 0.04 × 10²¹ V/m² where it is small.", "Where the asymmetry is near 1, Vzz's sign and axis say little."]}, "run_times": {"this_property": ["r²SCAN single point with electric field gradients (11 atoms, 900 k-points): 33 s on 16 vCPUs (Intel Xeon).", "r²SCAN single point with electric field gradients on a coarser k-mesh as a check (11 atoms, 450 k-points): 80 s on 4 vCPUs (Intel Xeon).", "r²SCAN single point (11 atoms, 450 k-points): 20 s on 16 vCPUs (AMD EPYC).", "Together these used 19 vCPU-minutes."]}}